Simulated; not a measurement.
{"pair": "Co–Hg", "atomic_numbers": [27, 80], "series": ["Short-range repulsion between Co and another atom", "Short-range repulsion between Hg and another atom"], "about": "The energy of two neutral atoms as they're pushed together, over that of the separate atoms in the same method. It sets how an ion scatters and slows in plasma etching, sputtering and implantation. Each value is that of the lowest electronic state found with the nuclei at rest. A real collision can be too fast to stay in that state, and can eject electrons, and in a solid the neighbours change the last few eV.", "method": "All-electron calculations in PySCF, spin-unrestricted, with scalar relativity (spin-free X2C), Gaussian nuclei, density fitting and no spin–orbit coupling. The basis is Dyall's uncontracted all-electron triple-zeta one, to which we added even-tempered diffuse functions, and d and f functions in its gaps. It has no counterpoise correction. Of the functionals, r²SCAN is the main one, and only ωB97M-V has a term for dispersion.", "search": "At each distance r²SCAN searched the spins and the numbers of filled σ, π, δ and φ orbitals, in the like double-zeta basis, with real orbitals and the symmetry C2v. It moved one electron at a time, tried the neighbouring distances' configurations and orbitals, and tried opposite spins on the two atoms. The other methods ranked up to twelve of its configurations within 2 eV of its lowest, in that basis. Its own lowest few and each of theirs were then run in the triple-zeta basis, where each method gives its lowest. They all start from r²SCAN's orbitals, so they can miss a state that it puts higher or lacks, as where Hartree–Fock would part the two spins further, or slide into another of the same symmetry. No solution's stability was tested, so one may be a saddle point, and too high. For each free atom, up to eight within 2 eV were run in every method. A d-block atom was also run from every high-spin filling of its s and d orbitals, and of their hybrids. Under about 100 eV, Hartree–Fock then made a like search of its own for the pair, and gives the lower of its two results. MP2 and CCSD(T) weren't run on that search's states.", "correlated_methods": "CCSD(T) is unrestricted MP2 in the triple-zeta basis, plus the difference between CCSD(T) and MP2 in the double-zeta one, without its highest empty orbitals. For the pair it's the lowest over the configurations that are lowest in r²SCAN, ωB97M-V or MP2. A run with an amplitude over 0.6 has broken down, and isn't counted, for the pair or for an atom. CCSD(T) also needs the same Hartree–Fock determinant in both bases. So under 100 eV it isn't given where a jump in the difference between their MP2 correlation energies suggests otherwise, as at about 0.2% of points. MP2 and CCSD(T) correlate the outer 21 of the 107 electrons, and are given only at distances where a gap still lies between those and the rest. In MP2 tests of four heavy pairs that freeze shallow shells, that raised the repulsion by up to 4% at 20 to 110 eV, and by up to 16% at a few eV.", "formulas": "ZBL, Kr–C and Molière aren't calculations of this pair. They're the general screened Coulomb formulas that simulators of sputtering and implantation use, with the last two on Firsov's screening length, as in SDTrimSP's manual (Mutzke et al., report IPP 2019-02).", "numerical_checks": "A sample of 89 pairs was searched again, about twice as widely. Atoms with open d shells are the hardest to search, and there is one such atom in 39 of those pairs, and two in 14. Of the sample's 1845 distances, the second search was over 0.05 eV lower at 5 (at worst by 0.08 eV, for Mg–La at 2.2 Å, or 4% of its energy of 2.11 eV), and the first at 4 (at worst by 0.12 eV, for Br–Zr at 2 Å, or 7.1% of its energy of -1.67 eV). At 24 test geometries of 12 pairs, a much finer grid, exact integrals on the same density, and dropping fewer nearly dependent functions each moved r²SCAN's repulsion by at most 0.004 eV, and at most 0.7%.", "lab_check": "This sort of pair hasn't been checked against measurements, which we have only for pairs of noble gases. Pairs of noble gases missed our check against 26 curves of 14 pairs, which were fitted to the scattering of fast beams between 1954 and 1974, and mostly come from one review (Leonas, Sov. Phys. Usp. 15, 266 (1973)). At the middles of those curves, from 0.4 to 78 eV, r²SCAN's closest approach is off by a mean 5.4% (the mark was 5%, the signed mean is +3.7% and the worst 13%), CCSD(T)'s by 5.4% and the ZBL formula's by 9.7%. In its changes between pairs, of a mean 0.61 Å, r²SCAN is off by 21% (the mark was a third), with the right sign in 219 of the 222 over 0.1 Å.", "doubts": ["CCSD(T) puts the free Co atom's configuration that is lowest in r²SCAN 0.7 eV over another. So the two methods' curves end in unlike atoms, and r²SCAN's last few eV are less sure, as are the formulas' errors against them.", "Some of these results are doubtful; see the notes after them."], "free_atoms_in_r²SCAN": {"Co": {"spin": 3, "highest_filled_level_eV": -4.22}, "Hg": {"spin": 0, "highest_filled_level_eV": -7.01}}, "energies_eV": [{"distance_Å": 0.35, "r²SCAN": 7681.9, "LDA": 7663.5, "PBE0": 7676.8, "ωB97M-V": 7681.0, "Hartree–Fock": 7685.5, "ZBL": 8410.6, "Kr–C": 7651.9, "Molière": 8646.2}, {"distance_Å": 0.4, "r²SCAN": 5223.3, "LDA": 5208.8, "PBE0": 5219.6, "ωB97M-V": 5223.0, "Hartree–Fock": 5225.9, "ZBL": 5807.4, "Kr–C": 5241.0, "Molière": 6193.1}, {"distance_Å": 0.45, "r²SCAN": 3680.1, "LDA": 3667.9, "PBE0": 3677.3, "ωB97M-V": 3680.3, "Hartree–Fock": 3683.0, "ZBL": 4122.9, "Kr–C": 3686.0, "Molière": 4531.2}, {"distance_Å": 0.5, "r²SCAN": 2657.3, "LDA": 2646.9, "PBE0": 2655.4, "ωB97M-V": 2658.1, "Hartree–Fock": 2661.3, "ZBL": 2993.7, "Kr–C": 2649.7, "Molière": 3367.4}, {"distance_Å": 0.6, "r²SCAN": 1418.5, "LDA": 1410.9, "PBE0": 1417.4, "ωB97M-V": 1419.5, "Hartree–Fock": 1422.4, "ZBL": 1663.4, "Kr–C": 1442.9, "Molière": 1922.3}, {"distance_Å": 0.7, "r²SCAN": 780.9, "LDA": 775.4, "PBE0": 780.4, "ωB97M-V": 782.0, "Hartree–Fock": 784.4, "ZBL": 974.2, "Kr–C": 828.6, "Molière": 1131.6}, {"distance_Å": 0.8, "r²SCAN": 453.3, "LDA": 448.9, "PBE0": 453.2, "ωB97M-V": 454.4, "Hartree–Fock": 457.7, "MP2": 454.1, "CCSD(T)": 454.9, "ZBL": 593.4, "Kr–C": 494.5, "Molière": 680.7}, {"distance_Å": 0.9, "r²SCAN": 276.3, "LDA": 272.3, "PBE0": 276.5, "ωB97M-V": 277.4, "Hartree–Fock": 281.9, "MP2": 277.3, "CCSD(T)": 278.2, "ZBL": 372.7, "Kr–C": 303.4, "Molière": 416.0}, {"distance_Å": 1.0, "r²SCAN": 174.4, "LDA": 170.9, "PBE0": 175.0, "ωB97M-V": 175.7, "Hartree–Fock": 180.2, "MP2": 174.9, "CCSD(T)": 176.7, "ZBL": 240.3, "Kr–C": 190.1, "Molière": 257.5}, {"distance_Å": 1.1, "r²SCAN": 112.4, "LDA": 109.4, "PBE0": 113.1, "ωB97M-V": 113.9, "Hartree–Fock": 118.1, "MP2": 113.2, "CCSD(T)": 114.7, "ZBL": 158.4, "Kr–C": 120.9, "Molière": 160.9}, {"distance_Å": 1.2, "r²SCAN": 73.41, "LDA": 70.61, "PBE0": 74.19, "ωB97M-V": 74.87, "Hartree–Fock": 79.87, "MP2": 73.85, "CCSD(T)": 75.41, "ZBL": 106.5, "Kr–C": 77.86, "Molière": 101.5}, {"distance_Å": 1.3, "r²SCAN": 48.1, "LDA": 45.35, "PBE0": 49.06, "ωB97M-V": 49.66, "Hartree–Fock": 54.09, "MP2": 48.74, "CCSD(T)": 49.86, "ZBL": 72.98, "Kr–C": 50.59, "Molière": 64.4}, {"distance_Å": 1.4, "r²SCAN": 31.44, "LDA": 28.94, "PBE0": 32.38, "ωB97M-V": 32.92, "Hartree–Fock": 37.02, "MP2": 32.32, "CCSD(T)": 33.14, "ZBL": 50.83, "Kr–C": 33.12, "Molière": 41.12}, {"distance_Å": 1.5, "r²SCAN": 20.59, "LDA": 18.38, "PBE0": 21.44, "ωB97M-V": 21.92, "Hartree–Fock": 25.45, "MP2": 19.93, "CCSD(T)": 22.13, "ZBL": 35.94, "Kr–C": 21.81, "Molière": 26.39}, {"distance_Å": 1.6, "r²SCAN": 13.1, "LDA": 11.44, "PBE0": 13.96, "ωB97M-V": 14.34, "Hartree–Fock": 17.51, "MP2": 12.87, "CCSD(T)": 14.51, "ZBL": 25.76, "Kr–C": 14.44, "Molière": 17.02}, {"distance_Å": 1.8, "r²SCAN": 4.903, "LDA": 4.064, "PBE0": 5.62, "ωB97M-V": 6.099, "Hartree–Fock": 8.578, "MP2": 5.417, "CCSD(T)": 6.185, "ZBL": 13.72, "Kr–C": 6.404, "Molière": 7.153}, {"distance_Å": 2.0, "r²SCAN": 1.357, "LDA": 0.753, "PBE0": 1.982, "ωB97M-V": 2.4, "Hartree–Fock": 4.45, "MP2": 1.828, "CCSD(T)": 2.525, "ZBL": 7.6, "Kr–C": 2.878, "Molière": 3.044}, {"distance_Å": 2.2, "r²SCAN": -0.034, "LDA": -0.484, "PBE0": 0.501, "ωB97M-V": 0.873, "Hartree–Fock": 2.361, "MP2": 0.408, "CCSD(T)": 1.042, "ZBL": 4.338, "Kr–C": 1.307, "Molière": 1.309}, {"distance_Å": 2.4, "r²SCAN": -0.484, "LDA": -0.828, "PBE0": -0.031, "ωB97M-V": 0.308, "Hartree–Fock": 1.322, "MP2": -0.076, "CCSD(T)": 0.513, "ZBL": 2.533, "Kr–C": 0.598, "Molière": 0.567}], "closest_approach": {"about": "The turning point of a head-on collision with that energy in the centre-of-mass frame, by interpolating each method's energies.", "values": [{"energy_eV": 1, "distance_Å": {"r²SCAN": 2.036, "LDA": 1.976, "PBE0": 2.112, "ωB97M-V": 2.173, "MP2": 2.093, "CCSD(T)": 2.211, "ZBL": 2.761, "Kr–C": 2.268, "Molière": 2.264}, "formulas'_errors_in_%_of_r²SCAN's_distance": {"ZBL": 35.6, "Kr–C": 11.4, "Molière": 11.2}, "of_the_methods_but_Hartree–Fock": {"spread_in_%_of_r²SCAN's_distance": 11.5, "against_ZBL": "all stop the atoms closer together"}}, {"energy_eV": 3, "distance_Å": {"r²SCAN": 1.885, "LDA": 1.847, "PBE0": 1.925, "ωB97M-V": 1.953, "Hartree–Fock": 2.123, "MP2": 1.915, "CCSD(T)": 1.961, "ZBL": 2.336, "Kr–C": 1.99, "Molière": 2.003}, "formulas'_errors_in_%_of_r²SCAN's_distance": {"ZBL": 23.9, "Kr–C": 5.5, "Molière": 6.3}, "of_the_methods_but_Hartree–Fock": {"spread_in_%_of_r²SCAN's_distance": 6.0, "against_ZBL": "all stop the atoms closer together"}}, {"energy_eV": 10, "distance_Å": {"r²SCAN": 1.657, "LDA": 1.628, "PBE0": 1.675, "ωB97M-V": 1.685, "Hartree–Fock": 1.756, "MP2": 1.659, "CCSD(T)": 1.688, "ZBL": 1.906, "Kr–C": 1.69, "Molière": 1.722}, "formulas'_errors_in_%_of_r²SCAN's_distance": {"ZBL": 15.0, "Kr–C": 2.0, "Molière": 3.9}, "of_the_methods_but_Hartree–Fock": {"spread_in_%_of_r²SCAN's_distance": 3.6, "against_ZBL": "all stop the atoms closer together"}}, {"energy_eV": 30, "distance_Å": {"r²SCAN": 1.411, "LDA": 1.392, "PBE0": 1.419, "ωB97M-V": 1.423, "Hartree–Fock": 1.456, "MP2": 1.416, "CCSD(T)": 1.425, "ZBL": 1.554, "Kr–C": 1.424, "Molière": 1.471}, "formulas'_errors_in_%_of_r²SCAN's_distance": {"ZBL": 10.1, "Kr–C": 0.9, "Molière": 4.2}, "of_the_methods_but_Hartree–Fock": {"spread_in_%_of_r²SCAN's_distance": 2.3, "against_ZBL": "all stop the atoms closer together"}}, {"energy_eV": 100, "distance_Å": {"r²SCAN": 1.127, "LDA": 1.12, "PBE0": 1.129, "ωB97M-V": 1.131, "Hartree–Fock": 1.142, "MP2": 1.129, "CCSD(T)": 1.132, "ZBL": 1.216, "Kr–C": 1.143, "Molière": 1.203}, "formulas'_errors_in_%_of_r²SCAN's_distance": {"ZBL": 7.9, "Kr–C": 1.4, "Molière": 6.7}, "of_the_methods_but_Hartree–Fock": {"spread_in_%_of_r²SCAN's_distance": 1.1, "against_ZBL": "all stop the atoms closer together"}}, {"energy_eV": 300, "distance_Å": {"r²SCAN": 0.883, "LDA": 0.88, "PBE0": 0.883, "ωB97M-V": 0.884, "Hartree–Fock": 0.887, "MP2": 0.884, "CCSD(T)": 0.884, "ZBL": 0.949, "Kr–C": 0.902, "Molière": 0.968}, "formulas'_errors_in_%_of_r²SCAN's_distance": {"ZBL": 7.5, "Kr–C": 2.2, "Molière": 9.6}, "of_the_methods_but_Hartree–Fock": {"spread_in_%_of_r²SCAN's_distance": 0.5, "against_ZBL": "all stop the atoms closer together"}}, {"energy_eV": 1000, "distance_Å": {"r²SCAN": 0.658, "LDA": 0.657, "PBE0": 0.658, "ωB97M-V": 0.658, "Hartree–Fock": 0.658, "ZBL": 0.695, "Kr–C": 0.665, "Molière": 0.724}, "formulas'_errors_in_%_of_r²SCAN's_distance": {"ZBL": 5.7, "Kr–C": 1.2, "Molière": 10.1}, "of_the_methods_but_Hartree–Fock": {"spread_in_%_of_r²SCAN's_distance": 0.2, "against_ZBL": "all stop the atoms closer together"}}, {"energy_eV": 3000, "distance_Å": {"r²SCAN": 0.4812, "LDA": 0.4806, "PBE0": 0.4811, "ωB97M-V": 0.4812, "Hartree–Fock": 0.4814, "ZBL": 0.4997, "Kr–C": 0.4808, "Molière": 0.52}, "formulas'_errors_in_%_of_r²SCAN's_distance": {"ZBL": 3.8, "Kr–C": -0.1, "Molière": 8.1}, "of_the_methods_but_Hartree–Fock": {"spread_in_%_of_r²SCAN's_distance": 0.1, "against_ZBL": "all stop the atoms closer together"}}]}, "momentum_transfer_cross_section": {"about": "The classical scattering integral of 1 − cos θ over the impact area, at that energy in the centre-of-mass frame, by our own quadrature. A calculated curve counts only where it's positive, so the pair's attraction is left out. The nuclear stopping is the energy that the moving atom loses to one at rest, integrated over the impact area, and so is that area times half its loss in a head-on collision. It's for the elements' mean masses, and leaves out electronic stopping.", "values": [{"energy_eV": 100, "area_Å²": {"r²SCAN": 4.62, "LDA": 4.54, "PBE0": 4.64, "ωB97M-V": 4.65, "MP2": 4.63, "ZBL": 5.38, "Kr–C": 4.69, "Molière": 5.13}, "formulas'_errors_in_%_of_r²SCAN's_area": {"ZBL": 16.4, "Kr–C": 1.5, "Molière": 11.0}, "nuclear_stopping": {"Co on Hg": {"energy_in_the_laboratory_eV": 129, "eV_Å²": {"r²SCAN": 210.0, "ZBL": 244.0}}, "Hg on Co": {"energy_in_the_laboratory_eV": 440, "eV_Å²": {"r²SCAN": 714.0, "ZBL": 831.0}}}}, {"energy_eV": 300, "area_Å²": {"r²SCAN": 2.9, "LDA": 2.88, "PBE0": 2.9, "ωB97M-V": 2.91, "MP2": 2.91, "ZBL": 3.34, "Kr–C": 3.01, "Molière": 3.41}, "formulas'_errors_in_%_of_r²SCAN's_area": {"ZBL": 15.1, "Kr–C": 3.6, "Molière": 17.5}, "nuclear_stopping": {"Co on Hg": {"energy_in_the_laboratory_eV": 388, "eV_Å²": {"r²SCAN": 395.0, "ZBL": 455.0}}, "Hg on Co": {"energy_in_the_laboratory_eV": 1321, "eV_Å²": {"r²SCAN": 1350.0, "ZBL": 1550.0}}}}, {"energy_eV": 1000, "area_Å²": {"r²SCAN": 1.63, "LDA": 1.63, "PBE0": 1.63, "ωB97M-V": 1.63, "ZBL": 1.85, "Kr–C": 1.69, "Molière": 1.99}, "formulas'_errors_in_%_of_r²SCAN's_area": {"ZBL": 13.4, "Kr–C": 3.7, "Molière": 22.0}, "nuclear_stopping": {"Co on Hg": {"energy_in_the_laboratory_eV": 1294, "eV_Å²": {"r²SCAN": 742.0, "ZBL": 841.0}}, "Hg on Co": {"energy_in_the_laboratory_eV": 4404, "eV_Å²": {"r²SCAN": 2520.0, "ZBL": 2860.0}}}}, {"energy_eV": 3000, "area_Å²": {"r²SCAN": 0.913, "LDA": 0.911, "PBE0": 0.913, "ωB97M-V": 0.913, "ZBL": 0.996, "Kr–C": 0.919, "Molière": 1.09}, "formulas'_errors_in_%_of_r²SCAN's_area": {"ZBL": 9.1, "Kr–C": 0.7, "Molière": 19.2}, "nuclear_stopping": {"Co on Hg": {"energy_in_the_laboratory_eV": 3881, "eV_Å²": {"r²SCAN": 1240.0, "ZBL": 1360.0}}, "Hg on Co": {"energy_in_the_laboratory_eV": 13211, "eV_Å²": {"r²SCAN": 4240.0, "ZBL": 4620.0}}}}]}, "electronic_states": {"about": "In r²SCAN. The screening is the energy as a share of the bare nuclei's repulsion. The spin is the excess of electrons with one spin over those with the other, or 2S. Where S² is well over S(S + 1), the determinant mixes several spin states, and its spin needn't be the true ground state's. Other methods' spins are given where their lowest configuration's differs. A dipole is positive if the second atom's end is. The next configuration's energy is over the lowest's, and is given only where one that was run lies within 1 eV. It has to differ in its numbers of σ, π, δ or φ electrons, or of doubly filled orbitals.", "values": [{"distance_Å": 0.35, "screening": 0.0864, "electrons": "38 σ, 45 π, 20 δ, 4 φ", "spin": 1, "S²": 0.75, "highest_filled_level_eV": -1.8, "dipole_D": -1.81, "next_configuration_eV": 0.06, "starts_tried": 7}, {"distance_Å": 0.4, "screening": 0.0672, "electrons": "39 σ, 44 π, 20 δ, 4 φ", "spin": 1, "S²": 0.76, "highest_filled_level_eV": -2.34, "dipole_D": -0.76, "next_configuration_eV": 0.34, "starts_tried": 8}, {"distance_Å": 0.45, "screening": 0.0532, "electrons": "39 σ, 44 π, 20 δ, 4 φ", "spin": 1, "S²": 0.76, "highest_filled_level_eV": -3.0, "dipole_D": 0.71, "starts_tried": 6}, {"distance_Å": 0.5, "screening": 0.0427, "electrons": "39 σ, 44 π, 20 δ, 4 φ", "spin": 1, "S²": 0.76, "highest_filled_level_eV": -4.57, "dipole_D": 0.78, "starts_tried": 6}, {"distance_Å": 0.6, "screening": 0.0274, "electrons": "39 σ, 44 π, 20 δ, 4 φ", "spin": 1, "S²": 0.76, "highest_filled_level_eV": -5.54, "dipole_D": 1.27, "starts_tried": 6}, {"distance_Å": 0.7, "screening": 0.0176, "electrons": "39 σ, 44 π, 20 δ, 4 φ", "spin": 1, "S²": 0.76, "highest_filled_level_eV": -5.12, "dipole_D": 2.16, "starts_tried": 7}, {"distance_Å": 0.8, "screening": 0.0117, "electrons": "39 σ, 44 π, 20 δ, 4 φ", "spin": 1, "S²": 0.77, "highest_filled_level_eV": -4.91, "dipole_D": 2.74, "starts_tried": 13}, {"distance_Å": 0.9, "screening": 0.008, "electrons": "39 σ, 44 π, 20 δ, 4 φ", "spin": 1, "S²": 0.82, "highest_filled_level_eV": -4.71, "dipole_D": 3.3, "starts_tried": 14}, {"distance_Å": 1.0, "screening": 0.00561, "electrons": "39 σ, 44 π, 20 δ, 4 φ", "spin": 1, "S²": 1.59, "highest_filled_level_eV": -4.65, "dipole_D": 2.94, "spin_in_other_methods": {"Hartree–Fock": 5}, "next_configuration_eV": 0.39, "starts_tried": 17}, {"distance_Å": 1.1, "screening": 0.00398, "electrons": "39 σ, 44 π, 20 δ, 4 φ", "spin": 1, "S²": 2.07, "highest_filled_level_eV": -4.64, "dipole_D": 1.96, "spin_in_other_methods": {"Hartree–Fock": 5, "MP2": 3}, "next_configuration_eV": 0.14, "starts_tried": 23}, {"distance_Å": 1.2, "screening": 0.00283, "electrons": "39 σ, 44 π, 20 δ, 4 φ", "spin": 3, "S²": 3.82, "highest_filled_level_eV": -4.44, "dipole_D": 0.23, "spin_in_other_methods": {"LDA": 1, "Hartree–Fock": 5}, "next_configuration_eV": 0.09, "starts_tried": 19}, {"distance_Å": 1.3, "screening": 0.00201, "electrons": "40 σ, 43 π, 20 δ, 4 φ", "spin": 1, "S²": 0.77, "highest_filled_level_eV": -3.92, "dipole_D": 1.0, "spin_in_other_methods": {"Hartree–Fock": 5}, "next_configuration_eV": 0.09, "starts_tried": 17}, {"distance_Å": 1.4, "screening": 0.00142, "electrons": "40 σ, 43 π, 20 δ, 4 φ", "spin": 1, "S²": 0.82, "highest_filled_level_eV": -3.83, "dipole_D": 0.4, "spin_in_other_methods": {"Hartree–Fock": 5, "MP2": 3}, "next_configuration_eV": 0.22, "starts_tried": 20}, {"distance_Å": 1.5, "screening": 0.000993, "electrons": "40 σ, 43 π, 20 δ, 4 φ", "spin": 1, "S²": 1.15, "highest_filled_level_eV": -3.69, "dipole_D": 0.47, "spin_in_other_methods": {"Hartree–Fock": 5}, "next_configuration_eV": 0.0, "starts_tried": 23}, {"distance_Å": 1.6, "screening": 0.000674, "electrons": "40 σ, 44 π, 19 δ, 4 φ", "spin": 1, "S²": 1.34, "highest_filled_level_eV": -4.01, "dipole_D": 0.29, "spin_in_other_methods": {"Hartree–Fock": 5}, "next_configuration_eV": 0.17, "starts_tried": 24}, {"distance_Å": 1.8, "screening": 0.000284, "electrons": "40 σ, 44 π, 19 δ, 4 φ", "spin": 3, "S²": 3.78, "highest_filled_level_eV": -4.13, "dipole_D": 0.18, "spin_in_other_methods": {"Hartree–Fock": 5}, "next_configuration_eV": 0.11, "starts_tried": 27}, {"distance_Å": 2.0, "screening": 8.73e-05, "electrons": "40 σ, 44 π, 19 δ, 4 φ", "spin": 3, "S²": 3.78, "highest_filled_level_eV": -4.3, "dipole_D": 0.19, "next_configuration_eV": 0.13, "starts_tried": 24}, {"distance_Å": 2.2, "screening": -2.44e-06, "electrons": "40 σ, 44 π, 19 δ, 4 φ", "spin": 3, "S²": 3.78, "highest_filled_level_eV": -4.15, "dipole_D": 0.22, "next_configuration_eV": 0.1, "starts_tried": 23}, {"distance_Å": 2.4, "screening": -3.74e-05, "electrons": "40 σ, 44 π, 19 δ, 4 φ", "spin": 3, "S²": 3.78, "highest_filled_level_eV": -3.94, "dipole_D": 0.25, "next_configuration_eV": 0.07, "starts_tried": 24}]}, "convergence_with_the_basis": [{"distance_Å": 0.5, "r²SCAN_eV": {"double_zeta": 2704.9, "triple_zeta": 2657.3, "quadruple_zeta": 2653.3}, "triple_over_quadruple_in_%": 0.2}, {"distance_Å": 0.9, "r²SCAN_eV": {"double_zeta": 282.2, "triple_zeta": 276.3, "quadruple_zeta": 275.3}, "triple_over_quadruple_in_%": 0.4}, {"distance_Å": 1.4, "r²SCAN_eV": {"double_zeta": 32.08, "triple_zeta": 31.44, "quadruple_zeta": 31.35}, "triple_over_quadruple_in_%": 0.3}, {"distance_Å": 1.8, "r²SCAN_eV": {"double_zeta": 5.021, "triple_zeta": 4.903, "quadruple_zeta": 4.898}, "triple_over_quadruple_in_%": 0.1}], "against_VASP": {"about": "How close VASP's PAW files can come. These are other runs than those above: r²SCAN without spin and with Fermi smearing of 0.3 eV, for the pair and its atoms, so that both codes treat spin and occupations alike. The values are free energies. VASP had its PBE-made files, a cubic box of 11 Å and the stated cutoff. Its error is against PySCF with all electrons, and includes those of its frozen cores, its overlapping spheres, its cutoff and its box, and that of PySCF's basis. The box's reached 3.5% in tests with Cs, at 3 eV. VASP's error is given as a percentage only where the all-electron repulsion is over 3 eV. A null is a run that didn't converge or finish, as VASP's may not where its spheres overlap far.", "values": [{"distance_Å": 1.0, "all_electrons_eV": 172.7, "VASP_eV": {"Co and Hg at 400 eV": 117.2, "Co_pv and Hg at 400 eV": 191.7, "Co_sv_GW and Hg_sv_GW at 900 eV": 208.8}, "error_in_%": {"Co and Hg at 400 eV": -32.1, "Co_pv and Hg at 400 eV": 11.0, "Co_sv_GW and Hg_sv_GW at 900 eV": 20.9}}, {"distance_Å": 1.1, "all_electrons_eV": 110.8, "VASP_eV": {"Co and Hg at 400 eV": 78.1, "Co_pv and Hg at 400 eV": 119.2, "Co_sv_GW and Hg_sv_GW at 900 eV": 126.8}, "error_in_%": {"Co and Hg at 400 eV": -29.5, "Co_pv and Hg at 400 eV": 7.7, "Co_sv_GW and Hg_sv_GW at 900 eV": 14.5}}, {"distance_Å": 1.2, "all_electrons_eV": 71.62, "VASP_eV": {"Co and Hg at 400 eV": 53.04, "Co_pv and Hg at 400 eV": 74.45, "Co_sv_GW and Hg_sv_GW at 900 eV": 78.18}, "error_in_%": {"Co and Hg at 400 eV": -25.9, "Co_pv and Hg at 400 eV": 4.0, "Co_sv_GW and Hg_sv_GW at 900 eV": 9.2}}, {"distance_Å": 1.3, "all_electrons_eV": 46.15, "VASP_eV": {"Co and Hg at 400 eV": 36.5, "Co_pv and Hg at 400 eV": 46.95, "Co_sv_GW and Hg_sv_GW at 900 eV": 48.61}, "error_in_%": {"Co and Hg at 400 eV": -20.9, "Co_pv and Hg at 400 eV": 1.7, "Co_sv_GW and Hg_sv_GW at 900 eV": 5.3}}, {"distance_Å": 1.4, "all_electrons_eV": 29.6, "VASP_eV": {"Co and Hg at 400 eV": 25.1, "Co_pv and Hg at 400 eV": 29.95, "Co_sv_GW and Hg_sv_GW at 900 eV": 30.45}, "error_in_%": {"Co and Hg at 400 eV": -15.2, "Co_pv and Hg at 400 eV": 1.2, "Co_sv_GW and Hg_sv_GW at 900 eV": 2.9}}, {"distance_Å": 1.5, "all_electrons_eV": 18.81, "VASP_eV": {"Co and Hg at 400 eV": 16.98, "Co_pv and Hg at 400 eV": 19.19, "Co_sv_GW and Hg_sv_GW at 900 eV": 19.14}, "error_in_%": {"Co and Hg at 400 eV": -9.7, "Co_pv and Hg at 400 eV": 2.0, "Co_sv_GW and Hg_sv_GW at 900 eV": 1.8}}, {"distance_Å": 1.6, "all_electrons_eV": 11.73, "VASP_eV": {"Co and Hg at 400 eV": 11.16, "Co_pv and Hg at 400 eV": 12.2, "Co_sv_GW and Hg_sv_GW at 900 eV": 11.91}, "error_in_%": {"Co and Hg at 400 eV": -4.8, "Co_pv and Hg at 400 eV": 4.0, "Co_sv_GW and Hg_sv_GW at 900 eV": 1.5}}, {"distance_Å": 1.8, "all_electrons_eV": 4.06, "VASP_eV": {"Co and Hg at 400 eV": 4.219, "Co_pv and Hg at 400 eV": 4.463, "Co_sv_GW and Hg_sv_GW at 900 eV": 4.141}, "error_in_%": {"Co and Hg at 400 eV": 3.9, "Co_pv and Hg at 400 eV": 9.9, "Co_sv_GW and Hg_sv_GW at 900 eV": 2.0}}, {"distance_Å": 2.0, "all_electrons_eV": 0.886, "VASP_eV": {"Co and Hg at 400 eV": 1.05, "Co_pv and Hg at 400 eV": 1.094, "Co_sv_GW and Hg_sv_GW at 900 eV": 0.929}}, {"distance_Å": 2.2, "all_electrons_eV": -0.316, "VASP_eV": {"Co and Hg at 400 eV": -0.222, "Co_pv and Hg at 400 eV": -0.219, "Co_sv_GW and Hg_sv_GW at 900 eV": -0.283}}, {"distance_Å": 2.4, "all_electrons_eV": null, "VASP_eV": {"Co and Hg at 400 eV": -0.622, "Co_pv and Hg at 400 eV": -0.621, "Co_sv_GW and Hg_sv_GW at 900 eV": -0.649}}]}, "notes_on_the_results": {"doubts": ["At 0.9, 1, 1.1, 1.5 Å a coupled-cluster amplitude is over 0.25, so one determinant describes the pair poorly, and MP2 and CCSD(T) are less sure there.", "At 1.6 Å MP2 is over 1.5 eV and over 10% from CCSD(T), so its second order isn't enough there."]}, "run_times": ["a free atom's levels in PySCF, in r²SCAN and then Hartree–Fock, to choose its frozen core, 2 runs (1 atoms): 7 to 8 s each on 16 vCPUs (AMD EPYC).", "all-electron runs of a free atom in PySCF: a search of its configurations in r²SCAN, and then LDA, PBE0, ωB97M-V, Hartree–Fock, MP2 and CCSD(T), 2 runs (1 atoms): 48 to 96 s each on 16 vCPUs (Intel Xeon).", "all-electron runs of the pair at each distance in PySCF: a search of its configurations in r²SCAN, and then LDA, PBE0, ωB97M-V, Hartree–Fock, MP2 and CCSD(T) (2 atoms): 7,032 s on 32 vCPUs (AMD EPYC).", "a search of the pair's configurations, in all-electron Hartree–Fock in PySCF (2 atoms): 3,907 s on 32 vCPUs (Intel Xeon).", "all-electron runs of a free atom in PySCF, from each high-spin filling of its s and d orbitals: r²SCAN, LDA, PBE0, ωB97M-V, Hartree–Fock, MP2 and CCSD(T) (1 atoms): 125 s on 16 vCPUs (AMD EPYC).", "all-electron r²SCAN single points without spin in PySCF, of the pair and its atoms (2 atoms): 437 s on 16 vCPUs (AMD EPYC)."]}